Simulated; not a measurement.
{"material": "amorphous Sb₂₀Ge₁₆Se₆₄", "nominal_atomic_percent": {"Ge": 16.0, "Sb": 20.0, "Se": 64.0}, "how_its_cells_were_made": "A learned potential (a NEP) cooled 6 melts of about 100 atoms (starting temperature 1200 K) at 0.7 K/ps, under 0.3 GPa, and another, PET-MAD, annealed them. VASP, in r²SCAN+rVV10 without spin, then relaxed each glass's atoms and volume at 0 K. The melts were cooled under a load, which was chosen to bring six trial glasses near their measured densities. So fast a quench leaves more disorder than a real glass has, and the composition may really crystallise or unmix.", "cell": "Number 6 of 6. One cell's values scatter about the glass's.", "atoms_in_the_cell": {"Ge": 16, "Sb": 20, "Se": 64}, "structure": {"method": "A learned potential's quench, last relaxed in r²SCAN+rVV10 by our DFT code.", "cubic_cell_side_angstrom": 14.504, "positions_angstrom": {"Ge": [[9.43, 8.33, 4.62], [5.98, 7.99, 3.1], [8.14, 4.32, 8.97], [1.93, 4.61, 0.75], [1.64, 13.19, 1.39], [13.16, 14.03, 7.43], [10.7, 2.1, 7.58], [7.5, 9.46, 0.15], [14.5, 3.23, 3.27], [2.89, 0.37, 8.8], [3.09, 8.97, 11.76], [7.79, 11.56, 8.44], [1.13, 7.63, 9.51], [0.38, 7.32, 6.0], [6.04, 11.1, 12.54], [10.26, 11.54, 6.51]], "Sb": [[6.66, 7.09, 6.48], [2.92, 2.6, 11.78], [4.1, 10.92, 4.61], [9.14, 0.88, 4.59], [0.41, 4.27, 7.48], [12.92, 0.39, 13.51], [10.79, 8.08, 14.33], [10.74, 11.84, 13.2], [4.93, 1.51, 2.61], [9.48, 1.71, 1.01], [13.35, 3.91, 13.7], [9.65, 3.96, 11.94], [10.59, 4.49, 4.38], [4.15, 10.08, 8.38], [1.9, 14.12, 4.69], [6.58, 1.86, 13.02], [13.22, 6.85, 2.9], [5.08, 1.73, 6.39], [5.38, 5.92, 13.23], [14.4, 11.41, 13.67]], "Se": [[7.98, 12.18, 6.15], [3.88, 8.81, 6.16], [11.09, 9.99, 4.93], [12.69, 13.04, 11.7], [10.48, 4.31, 8.4], [1.17, 13.56, 9.87], [12.4, 12.11, 0.7], [6.36, 4.68, 7.5], [1.64, 11.54, 5.07], [4.0, 0.38, 10.9], [2.2, 5.81, 6.4], [12.12, 3.87, 2.3], [8.49, 1.13, 7.59], [10.09, 11.14, 8.86], [6.67, 9.49, 8.87], [0.04, 14.2, 2.82], [11.63, 5.56, 12.5], [0.2, 8.7, 4.13], [3.68, 7.76, 9.65], [4.26, 5.08, 0.97], [2.97, 2.67, 8.27], [7.36, 9.53, 4.25], [1.21, 2.4, 1.18], [4.18, 1.78, 13.93], [9.58, 10.22, 1.01], [13.69, 2.25, 11.78], [6.32, 0.19, 4.36], [4.16, 13.82, 7.08], [7.3, 12.98, 11.74], [4.71, 4.38, 11.19], [1.28, 13.69, 13.6], [7.22, 0.43, 0.58], [0.41, 5.44, 9.86], [13.07, 5.83, 6.23], [8.36, 3.2, 3.71], [7.73, 2.06, 9.65], [8.24, 5.87, 10.73], [9.28, 7.04, 6.57], [10.08, 6.93, 2.86], [10.29, 0.86, 13.16], [0.31, 0.85, 6.42], [11.79, 13.17, 5.69], [3.86, 11.22, 11.56], [6.48, 13.23, 9.55], [7.35, 9.14, 12.28], [0.74, 9.07, 11.36], [7.01, 7.33, 1.05], [3.96, 9.16, 2.65], [0.33, 8.93, 7.76], [5.93, 11.21, 0.39], [3.47, 2.58, 4.56], [3.49, 7.78, 13.68], [7.91, 4.03, 14.0], [11.58, 9.53, 12.29], [13.22, 8.22, 0.69], [1.16, 5.55, 2.8], [3.86, 13.54, 2.21], [12.13, 0.93, 9.05], [11.61, 2.11, 5.39], [1.35, 10.86, 1.34], [5.98, 5.94, 4.23], [0.92, 5.47, 13.3], [10.15, 14.18, 2.55], [14.32, 12.26, 8.46]]}}, "density": {"method": "The volume that VASP's r²SCAN+rVV10 gave after the learned potential's quench.", "known_error": "It was about 4% under the measured density in 32 chalcogenide glasses and films.", "g_per_cm3": 4.71}, "thermal_conductivity": {"method": "Calculated by the harmonic theory of Allen and Feldman, in r²SCAN+rVV10 without spin, by our plane-wave PAW DFT code. That relaxed the cell's atoms again at its volume, to 0.003 eV/Å, and found its force constants by perturbation theory, at 300 eV and Γ. They were interpolated to 4×4×4 wavevectors, with the long-ranged forces of the Born charges. A mode's diffusivity sums its couplings to the others by the heat flux, and we gave that sum's delta function a Gaussian's standard deviation of 0.37 meV, which is four spacings of the lower half of the modes. The modes have Bose–Einstein statistics, and the structure is frozen at every temperature. Anharmonicity, the long free paths of sound waves, any electrons' heat and a film's interfaces are left out.", "known_error": "It usually reads low, and it failed its check on changes. For about 35 chalcogenide glasses and films at room temperature, it gave a median of about 0.75 of the measured value, and 0.6 to 1.15 for eight in ten. Most bulk selenides read about 0.7, as did Ge₂Sb₂Te₅, the best-measured film, while one laboratory's films and two Te-rich glasses mostly read high. It followed the changes among bulk Ge–Ga–Se glasses, but among like tellurides it did worse than assuming none. Other temperatures are unchecked, and many such glasses soften or crystallise below 600 K.", "at_300_k_w_per_m_k": 0.153, "along_x_y_and_z_at_300_k_w_per_m_k": [0.152, 0.137, 0.169], "by_temperature_w_per_m_k": {"100 K": 0.136, "150 K": 0.146, "200 K": 0.15, "250 K": 0.152, "300 K": 0.153, "400 K": 0.154, "500 K": 0.155, "600 K": 0.155}}, "dielectric_response": {"method": "Perturbation theory in r²SCAN+rVV10 by our DFT code, on one shifted k-point, with the ions' part from the harmonic modes at Γ. One soft mode can dominate that part in a cell.", "known_error": "These weren't checked against measurements, and defect levels in a quenched cell's gap can inflate them. In 99 chalcogenide cells the electronic constant was a median 6% above that of a method in VASP, and the static one 9%. In this cell, the program warned that the k-points may be too few for this response.", "electronic_dielectric_constant": 8.23, "static_dielectric_constant": 17.7, "mean_born_charges_e": {"Ge": 2.5, "Sb": 3.09, "Se": -1.59}}, "run_times": ["r²SCAN+rVV10 relaxation, perturbation theory with a field and Allen–Feldman sums in our DFT code (100 atoms): 1,280 s on 16 vCPUs (AMD EPYC)."]}